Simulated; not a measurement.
{"fragment": "SiHI", "formula": "SiHI", "face": "NbSi₂(10-12)", "about": "Part of a network of reactions for the thermal atomic layer deposition of NbSi2 on itself. The slab was cut from the crystal at rev-vdW-DF2's lattice (a = 4.810, c = 6.607 Å), and is 7.6 Å thick, with its lowest 52% of atoms held and Si outermost. In rev-vdW-DF2 it had the lowest surface energy, by only 1 to 3%, of 24 endings of 6 low-index faces that aren't polar, each in its smallest cell, at chemical potentials midway between those of the film's equilibria with its two neighbouring solids. In rev-vdW-DF2's tests of this slab with Cl, CO and an adatom, a finer k-mesh than the energies' moved an energy of adsorption by up to 0.006 eV (0.5%), a wider cell (where the site was the same) by 0.01 eV (1.0%), and more held layers by 0.03 eV (2.5%), where the percentages are of those energies' mean size.", "method": "Plane-wave PAW DFT. rev-vdW-DF2 made the structures and vibrations, from starts that learned potentials proposed, and r²SCAN+rVV10, optB88-vdW and RPBE are single points on those structures. optB88-vdW is close kin to rev-vdW-DF2, so their agreement shows little, and RPBE has no dispersion, so it binds large fragments too weakly. A star marks what is adsorbed. Each fragment is alone in its cell on a clean face, where a film that grows is crowded and rough. Energies are electronic, with no zero-point energy unless they say so. The slab is Nb27Si60, with its lowest 45 atoms held, in a cell of 1.53 nm² by 25 Å, with a dipole correction. Its k-mesh is 2×2 shifted for structures and 3×3 shifted for energies, which are extrapolated from a Gaussian smearing of 0.2 eV. Each energy had a search for lower electronic states. rev-vdW-DF2's also tested for a magnet, and the other methods have spin only where it found one. Free molecules and solids were relaxed in rev-vdW-DF2 too, in cells and meshes of their own, and each method has one cutoff for them and the slab. Atoms count as bonded within 1.22 times the sum of their covalent radii plus 0.1 Å, and hollows of different stacking aren't told apart. Wavenumbers are with the slab held still, so by the reduced mass the stretch of a bond to one of its atoms is too low, by up to about half where that atom is much the lighter.", "search": "The learned potential PET-MAD relaxed 40 starts, which were made by docking it at random sites. It then tried 16 changes to the lowest. Another learned potential relaxed 96 more starts. DFT relaxed 5 of the proposed structures.", "known_errors": ["Against 9 binding energies of H, O and small molecules on Ru, Rh and Ir, derived from measurements, the mean absolute error was 0.33 eV (29% of the mean size) in rev-vdW-DF2, 0.49 (43%) in r²SCAN+rVV10, 0.33 (29%) in optB88-vdW and 0.29 (25%) in RPBE. In rev-vdW-DF2, all of them were too strong. RPBE's error is mostly that of NH₃ and two alkanes, which it binds too weakly or not at all. In rev-vdW-DF2, 7 differences between them of over 0.2 eV (0.61 on average) were 25% off, and 100% had the right sign. So rev-vdW-DF2 missed our pass mark (0.2 eV and 25%, with differences under 50% off and 85% right in sign). Trends between faces are barely tested. No measured case had a halogen, a precursor or a large ligand, or was on Mo or a compound.", "A random 75 early fragments were searched again, about three times as hard and from another seed. In rev-vdW-DF2 that found a state over 0.1 eV lower (3% of a mean formation energy) in 6 of them, by at most 0.8 eV. The larger ones among them had had about 50 to 65 starts on PET-MAD, where later ones have 112."], "first_starts_that_became_something_else_on_PET-MAD": {"SiH* + I*": 18, "H* + I* + Si*": 1}, "formation_energy_eV": {"reaction": "SiH4(g) + HI(g) → SiHI* + 2 H2(g)", "rev-vdW-DF2": -1.77, "r²SCAN+rVV10": -1.78, "optB88-vdW": -1.62, "RPBE": -1.08, "range": "0.70 eV, 45% of their mean size (0.16 eV without RPBE)", "signs": "agree"}, "in_rev-vdW-DF2": {"bonded": "Si to 2 Nb and 2 Si; H to 1 Nb", "bonds_to_the_slab_Å": {"Si1–Si(s)": [2.46, 2.6], "Si1–Nb(s)": [2.56, 2.69], "H2–Nb(s)": [1.92]}, "own_bonds_Å": {"Si1–H2": 1.74, "Si1–I3": 2.47}, "bader_charge_e": -0.4, "bader_charges_e": {"Si1": 0.57, "H2": -0.52, "I3": -0.45}, "work_function_eV": {"clean": 4.98, "with_it": 4.99}, "d_band_centre_of_the_bonded_atoms_when_clean_eV": 0.6, "largest_move_of_a_slab_atom_Å": 0.15, "wavenumbers_cm-1": "26 34 101 153 235 407 525 960 1375", "poses_and_their_eV_above_it_on_the_structures_mesh": [["Si to 2 Nb and 2 Si; H to 1 Nb", 0.0], ["Si to 2 Nb and 2 Si; H to 1 Nb", 0.02], ["Si to 2 Nb and 2 Si; H to 1 Nb", 0.09], ["Si to 1 Nb and 1 Si; I to 1 Nb", 0.34], ["Si to 1 Nb and 1 Si", 0.37]], "structure_Å": "Si1 0.00 0.00 0.48; H2 0.73 -1.56 0.70; I3 -0.59 0.20 2.87; Nb(s) -1.77 -0.35 -1.52; Nb(s) 1.23 -1.54 -1.15; Si(s) -0.93 2.15 -0.65; Si(s) 2.07 1.01 -0.38"}, "run_times": ["a search for a fragment's poses with the learned potential PET-MAD (90 atoms): 124 s on 16 vCPUs (AMD EPYC).", "relaxations with a learned potential, and not DFT (90 atoms): 18 s on one shared H100.", "rev-vdW-DF2 relaxation of a slab, 6 runs (87 to 90 atoms): 33 to 97 s each on 16 vCPUs (AMD EPYC, Intel Xeon).", "rev-vdW-DF2 single point on a slab, with a search for lower electronic states, 3 runs (87 to 90 atoms): 16 to 635 s each on 16 vCPUs (AMD EPYC, Intel Xeon).", "r²SCAN+rVV10 single point on a slab, with a search for lower electronic states, 2 runs (87 to 90 atoms): 89 to 119 s each on 16 vCPUs (AMD EPYC).", "optB88-vdW single point on a slab, with a search for lower electronic states, 2 runs (87 to 90 atoms): 48 to 52 s each on 16 vCPUs (AMD EPYC).", "RPBE single point on a slab, with a search for lower electronic states, 2 runs (87 to 90 atoms): 24 to 99 s each on 16 vCPUs (AMD EPYC, Intel Xeon).", "rev-vdW-DF2 force constants of an adsorbate by finite differences in the DFT code (90 atoms): 212 s on 16 vCPUs (AMD EPYC)."]}